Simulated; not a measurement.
{"formula": "C16H6AuCuF10N2", "space_group": "P1", "property": "band gap under pressure", "method": {"name": "r²SCAN+rVV10, from cells of slightly less and more volume with the shape and atoms relaxed, at 0 K", "program": "dft", "known_error": "In our tests of r²SCAN on nine mostly stiff crystals without moments, the gap's dE/d ln V was on average 1.0 eV from the measured one and its dE/dP 7 meV per GPa, though a soft crystal's error per GPa can be many times that."}, "notes": ["Its molecules, chains or layers are only weakly bound to one another, so the modulus, and any slope per GPa, is rough.", "The slopes leave out spin–orbit coupling, which can change them.", "The remaining notes are on the crystal's structure and ground state.", "r²SCAN+rVV10 puts Cu's and Ag's filled d levels too high, so such a compound's gap is typically 0.6 to 1.1 eV too narrow, and can close."], "structure": {"cell": {"a": 6.357, "b": 7.461, "c": 8.744, "alpha": 83.52, "beta": 88.26, "gamma": 78.82}, "sites": [["Cu", "1a", 0.0013, -0.0016, 0.0004], ["Au", "1a", 0.4398, 0.9968, 0.9951], ["C", "1a", 0.0936, 0.6344, 0.8821], ["C", "1a", 0.1389, 0.4686, 0.8087], ["C", "1a", 0.1689, 0.1076, 0.5111], ["C", "1a", 0.2042, 0.9322, 0.4661], ["C", "1a", 0.2077, 0.2523, 0.4067], ["C", "1a", 0.2828, 0.2174, 0.2608], ["C", "1a", 0.2759, 0.9053, 0.3176], ["C", "1a", 0.32, 0.0444, 0.2096], ["C", "1a", 0.5655, 0.949, 0.7821], ["C", "1a", 0.6041, 0.7772, 0.729], ["C", "1a", 0.6134, 0.0891, 0.6769], ["C", "1a", 0.6871, 0.0646, 0.5283], ["C", "1a", 0.6817, 0.7445, 0.5829], ["C", "1a", 0.7397, 0.525, 0.1753], ["C", "1a", 0.7221, 0.8905, 0.4808], ["C", "1a", 0.8069, 0.3574, 0.1062], ["N", "1a", 0.0547, 0.7695, 0.9383], ["N", "1a", 0.8692, 0.2217, 0.0541], ["H", "1a", -0.0103, 0.4359, 0.7712], ["H", "1a", 0.2427, 0.4875, 0.7091], ["H", "1a", 0.2212, 0.3544, 0.8881], ["H", "1a", 0.6292, 0.5034, 0.2702], ["H", "1a", 0.6586, 0.6343, 0.0912], ["H", "1a", 0.88, 0.5666, 0.2192], ["F", "1a", 0.0958, 0.1386, 0.6524], ["F", "1a", 0.173, 0.4224, 0.4495], ["F", "1a", 0.17, 0.7905, 0.566], ["F", "1a", 0.303, 0.7315, 0.2808], ["F", "1a", 0.3157, 0.365, 0.1643], ["F", "1a", 0.5855, 0.2622, 0.7157], ["F", "1a", 0.5663, 0.6284, 0.822], ["F", "1a", 0.7153, 0.5755, 0.5376], ["F", "1a", 0.7219, 0.2078, 0.4302], ["F", "1a", 0.7954, 0.8621, 0.339]], "relaxed_in": "r²SCAN+rVV10", "starting_structure": "a measured one from the Crystallography Open Database"}, "values": {"gap_slope_with_pressure_meV_per_GPa": -194, "gap_slope_with_log_volume_eV": 2.64, "least_direct_gap_slope_with_log_volume_eV": 2.64, "hydrostatic_bulk_modulus_GPa": 13.6}, "ground_state": {"method": "r²SCAN+rVV10", "program": "dft", "energy_above_hull_meV_per_atom": 397, "band_gap_eV": 2.73, "band_gap_with_spin_orbit_eV": 2.65, "magnetic_order": "none"}, "notes_on_the_results": {"notes": ["With 2% less and more volume (steps of 0.02 in ln V), and the shape and atoms relaxed, the pressure changes by +0.30 and −0.25 GPa, which is a bulk modulus of 13.6 GPa. Each 1% of volume changes a by 0.49%, b by 0.31% and c by 0.18%, and the angles too.", "The r²SCAN+rVV10 gap changes by −54 meV when squeezed and by +51 meV when stretched, so dE/d ln V is 2.64 eV and dE/dP is −194.5 meV per GPa.", "The gap stays direct, so the least direct gap has nearly the same slope.", "The remaining notes are on the crystal's structure and ground state.", "Its volume ends 8% smaller than in the measured structure from which it began. The calculation leaves out thermal and zero-point expansion."]}, "run_times": {"this_property": ["r²SCAN+rVV10 relaxation in a fixed cell, 11 runs (36 atoms, 100 k-points): from 40 s (1 step) to 2.5 min (7 steps) on 16 vCPUs (Intel Xeon), summing to 18 min.", "r²SCAN+rVV10 single point with band energies, 3 runs (36 atoms, 24 k-points, bands at 77 k-points): 24 to 51 s each on 16 vCPUs (Intel Xeon), summing to 1.7 min.", "Together these used 5.1 vCPU-hours."]}}